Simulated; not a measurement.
{"formula": "Er", "space_group": "P6_3/mmc", "property": "the elastic constants, and the bulk, shear and Young's moduli", "method": {"name": "small strains, starting from the crystal as relaxed in r²SCAN+D3", "program": "our DFT code", "run_in": "r²SCAN+D3", "as_run": ["Our DFT code strained the relaxed crystal, in r²SCAN+D3."], "in_general": "The cell is strained slightly along each independent direction, its atoms are relaxed, and the elastic constants are read from the stresses, in the ground state's own method and magnetic order. The moduli are Hill's means for a dense polycrystal at 0 K. They say how a perfect crystal gives at first, and nothing of when it yields or breaks. Our DFT code, VASP or ABINIT gives the forces and stresses, and our own scripts fit the constants to them. Outside our DFT code they also relax the atoms, and they correct VASP's stress for its cutoff.", "caveats": ["Our PAW files hold the 4f electrons of Er in the core, as those of a trivalent ion, so its 4f moments and levels are left out unless a method treats that shell by name."]}, "notes": ["Our DFT code strained the relaxed crystal, in r²SCAN+D3."], "structure": {"cell": {"a": 3.531, "c": 5.649}, "sites": [["Er", "2c", "1/3", "2/3", 0.25]], "relaxed_in": "r²SCAN+D3", "starting_structure": "a measured one from the Crystallography Open Database"}, "values": {"bulk_modulus_in_GPa": 45, "shear_modulus_in_GPa": 33, "Young's_modulus_in_GPa": 79}, "notes_on_the_results": {"notes": ["Elastic constants in GPa (atoms relaxed under strains of about 2%, x along a and y in the plane of a and b): C₁₁ = 92.4, C₁₂ = 31.6, C₁₃ = 17.5, C₃₃ = 91.9, C₄₄ = 31.9.", "A polycrystal, by Hill's mean: bulk modulus 45.4 GPa, shear modulus 32.7 GPa, Young's modulus 79.1 GPa, Poisson's ratio 0.21."]}, "run_times": {"this_calculation": ["Our DFT code, r²SCAN+D3 relaxation in a fixed cell for the elastic constants, 5 runs (2 atoms, 7,935 k-points, spin-polarised): from 10 s (1 step) to 87 s (3 steps) on 16 vCPUs (AMD EPYC), summing to 3.0 min."]}}